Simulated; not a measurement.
{"formula": "Cs2ZnBr4", "space_group": "Pnma", "property": "Bader charges", "method": {"name": "r²SCAN+rVV10, with Bader's analysis of the density", "program": "our DFT code", "known_error": "In our tests on over 100 crystals, our DFT code's and VASP's mean charges of an element differed by 0.01 e in the median, and by about 0.3 e at most, in perchlorates, where our DFT code's match a calculation with all the electrons."}, "notes": ["A Bader charge is not an oxidation state: in a salt it's usually smaller, and in an alloy it also counts how the atoms share the space.", "Our own script averages the atoms' charges, and gives any maximum of the density on a bond between two like atoms of a non-metal or metalloid to those atoms.", "The remaining notes are on the crystal's structure and ground state.", "The gap of a halide in r²SCAN+rVV10 is typically 25 to 35% too narrow, by our tests."], "values": {"mean_charges_e": {"Cs": 0.86, "Zn": 1.0, "Br": -0.68}, "mean_basin_volumes_Å3": {"Cs": 39.4, "Zn": 13.5, "Br": 41.2}}, "structure": {"cell": {"a": 10.167, "b": 7.628, "c": 13.268}, "sites": [["Cs", "4c", 0.0264, 0.25, 0.1657], ["Cs", "4c", 0.3623, 0.25, 0.8971], ["Zn", "4c", 0.2609, 0.25, 0.5789], ["Br", "4c", 0.1889, 0.25, 0.4065], ["Br", "4c", 0.4953, 0.25, 0.6062], ["Br", "8d", 0.1681, -0.0067, 0.6543]], "relaxed_in": "r²SCAN+rVV10", "starting_structure": "a measured one from the Crystallography Open Database"}, "ground_state": {"method": "r²SCAN+rVV10", "program": "our DFT code", "energy_above_hull_meV_per_atom": 0, "magnetic_order": "none"}, "run_times": {"this_property": ["Our DFT code, r²SCAN+rVV10 single point with Bader charges (28 atoms, 54 k-points): 29 s on 16 vCPUs (AMD EPYC)."]}}